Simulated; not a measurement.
{"formula": "Sc2TiZnC", "space_group": "P4/mmm", "property": "Bader charges", "method": {"name": "r²SCAN, with Bader's analysis of the density", "program": "our DFT code", "known_error": "In our tests on over 100 crystals, our DFT code's and VASP's mean charges of an element differed by 0.01 e in the median, and by about 0.3 e at most, in perchlorates, where our DFT code's match a calculation with all the electrons."}, "notes": ["A Bader charge is not an oxidation state: in a salt it's usually smaller, and in an alloy it also counts how the atoms share the space.", "Our own script averages the atoms' charges, and gives any maximum of the density on a bond between two like atoms of a non-metal or metalloid to those atoms.", "Electrons between the atoms, as in an electride, count as an atom's unless the density has a maximum there."], "caution": "The crystal's structure or ground state is in some doubt; see the notes after the results.", "values": {"mean_charges_e": {"Sc": 1.54, "Ti": 1.21, "Zn": -1.94, "C": -2.35}, "mean_basin_volumes_Å3": {"Sc": 11.6, "Ti": 13.3, "Zn": 31.0, "C": 16.3}}, "structure": {"cell": {"a": 4.474, "c": 4.185}, "sites": [["Sc", "2e", 0, 0.5, 0.5], ["Ti", "1a", 0, 0, 0], ["Zn", "1c", 0.5, 0.5, 0], ["C", "1b", 0, 0, 0.5]], "relaxed_in": "r²SCAN", "starting_structure": "a calculated one from the Alexandria database"}, "ground_state": {"method": "r²SCAN", "program": "our DFT code", "energy_above_hull_meV_per_atom": 81, "magnetic_order": "antiferromagnetic"}, "notes_on_the_results": {"notes": ["The remaining notes are on the crystal's structure and ground state.", "Only some starts reach its moments, and DFT often gives such a metal moments that the real one lacks, so this one's may not be real."]}, "run_times": {"this_property": ["Our DFT code, r²SCAN single point with Bader charges (10 atoms, 512 k-points, spin-polarised): 33 s on 4 vCPUs (AMD EPYC)."]}}